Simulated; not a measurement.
{"formula": "BeGa2I4", "space_group": "Cm", "property": "effective masses", "method": {"name": "r²SCAN+rVV10 without spin–orbit coupling or phonons, as the bare bands' conductivity masses, averaged over each edge's carriers at 300 K", "program": "The DFT code and BoltzTraP2 26.3.1", "known_error": "In our tests against HSE06 with spin–orbit coupling, r²SCAN's mean masses were 8% off for the electrons of 12 semiconductors and 13% off for the holes of nine, which were mostly too light."}, "notes": ["A carrier's mass is the harmonic mean over directions.", "The distance to the next band is the least at one k-point, among the states within 0.1 eV of the edge.", "Spin–orbit coupling on its heavy atoms can change the masses markedly.", "Coordinates of k are in the reciprocal axes of the conventional cell.", "The remaining notes are on the crystal's structure and ground state.", "The gap of a halide in r²SCAN+rVV10 is typically 25 to 35% too narrow, by our tests."], "caution": "The crystal's structure or ground state is in some doubt; see the notes after the results.", "values": {"electron_mass_mₑ": 0.68, "electron_masses_by_direction_mₑ": {"along b": 0.43, "along a": 0.76, "normal to the ab plane": 1.2}, "electron_density_of_states_mass_mₑ": 1.1, "effective_density_of_conduction_states_at_300_K_per_cm3": 3e+19, "conduction_bottom_at": "near k = (0.17, 0, 0.19)", "distance_to_the_next_conduction_band_eV": 0.57, "hole_mass_mₑ": 0.82, "hole_masses_by_direction_mₑ": {"at 2° from a": 0.47, "along b": 0.98, "at 2° from the normal to the ab plane": 2.0}, "hole_density_of_states_mass_mₑ": 0.93, "effective_density_of_valence_states_at_300_K_per_cm3": 2.2e+19, "valence_top_at": "zone-boundary point k = (1, 0, 0)", "distance_to_the_next_valence_band_eV": 0.37}, "structure": {"cell": {"a": 9.223, "b": 8.288, "c": 6.713, "beta": 110.69}, "sites": [["Be", "2a", 0, 0, 0], ["Ga", "4b", 0.1426, 0.2834, 0.4412], ["I", "2a", 0.2697, 0, 0.2522], ["I", "2a", 0.8518, 0, 0.2372], ["I", "4b", 0.4582, 0.2507, 0.811]], "relaxed_in": "r²SCAN+rVV10", "starting_structure": "a calculated one from the Alexandria database"}, "ground_state": {"method": "r²SCAN+rVV10", "program": "dft", "energy_above_hull_meV_per_atom": 102, "magnetic_order": "none"}, "notes_on_the_results": {"notes": ["The remaining notes are on the crystal's structure and ground state.", "The crystal's relaxation moved far from the starting structure."]}, "run_times": {"this_property": ["r²SCAN+rVV10 single point with band energies, 3 runs (7 atoms, 45 k-points): from 13 s (bands at 1 k-point) to 28 s (bands at 72 k-points) on 4 vCPUs (Intel Xeon), summing to 57 s.", "r²SCAN+rVV10 single point with band energies, 4 runs (7 atoms, 45 k-points): from 18 s (bands at 285 k-points) to 31 s (bands at 320 k-points) on 16 vCPUs (Intel Xeon), summing to 1.7 min.", "BoltzTraP2, band interpolation and Boltzmann transport (7 atoms, 3 bands, 583 irreducible k-points): 31 s on 4 vCPUs (Intel Xeon).", "Together these used 33 vCPU-minutes."]}}